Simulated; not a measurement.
{"formula": "MgO", "crystal": "MgO", "space_group": "Fm-3m", "property": "how much a point defect lowers the lattice thermal conductivity", "of": {"defect": "N on O's site", "site": "4b (0.5, 0.5, 0.5)", "charge": 0, "unpaired_electrons": 1, "guest's_distance_from_that_site_in_r²SCAN_Å": 0.0, "masses_amu": {"N": 14.0, "O": 16.0}, "1e20_per_cm3_as_percent_of_the_atoms": 0.092}, "series": ["Defects on O's site in MgO, at a charge of 0, as scatterers of heat", "N on O's site in MgO, at each charge, as a scatterer of heat", "N on O's site in different crystals, at a charge of 0, as a scatterer of heat"], "method": {"programs": "VASP 6.6.1 for the forces, phono3py 4.13 for three-phonon scattering and the Boltzmann equation, FourPhonon 1.3 for four-phonon scattering, and our own scripts for the sum over the three lowest branches, isotope scattering (by Tamura's formula), relaxations, force constants and T-matrix", "steps": ["The defect's spin and starting structure were taken from a separate search of ours in VASP, among several structures. By that search's energies in r²SCAN, set against HSE06's band edges, this is its stable charge for Fermi levels from 1.25 to 2.63 eV above the valence-band top, in a gap of 6.54 eV.", "It was relaxed in r²SCAN in supercells of 64 and 216 sites, and from r²SCAN's structure in HSE06 and in PBEsol in 64, each at that method's own lattice constants, with its spin held. Since one k-point can distort a defect in the small supercell, r²SCAN relaxed it there with 4 symmetric ones, and the force that one alone then leaves was taken out of the other two methods' first relaxations. Its distances and stretching constants are given for the large supercell in r²SCAN, and for the small one in the other two. ", "In each of those, force constants were calculated for the guest and its first neighbours, and for any far-moved or spin-bearing atoms and their neighbours, by moves of ±0.02 Å, with symmetry used for equivalent atoms. In r²SCAN's small supercell that was done for the nearest 19 atoms, out to about the second neighbours, and every method takes the outer ones' part from there. HSE06 and PBEsol take the change from the small supercell to the large one from r²SCAN. Further out, to about 8 Å, the change in the force constants comes from the defect's strain and the pure crystal's third-order constants.", "Each phonon's rate of scattering is the T-matrix's, which holds to all orders for one defect in an endless crystal (after Mingo and others, 2010). It's averaged over the defect's orientations, multiplied by the concentration, and added to the phonon's other rates. A rate that is given for a frequency is a weighted mean over the phonons within about 12% of it, each scaled to it as the fourth power (or within about 20% and as the square, for the pure crystal's). So near a sharp resonance it can be far from the rate at that very frequency. Mass and bonds interfere, so their separate parts don't add up to the whole. A resonance here is a frequency at which one scattering channel's phase shift rises through an odd multiple of π/2, where that channel scatters as strongly as it can. It may be sharp or very broad, and is counted only if the shift goes on by at least 0.1π before it falls back. The shifts are found with the crystal's spectrum smoothed over about 0.2% of its highest frequency, so a resonance that needs a sharper feature of that spectrum, such as a flat band's edge, isn't counted. In 200 tests on coarser grids of frequencies and wavevectors, 96% gave the same result within 3%. In the others the lowest resonance moved by up to 60%, or was found on only one grid.", "The pure crystal was relaxed in each method, at 0 K and with no thermal expansion. HSE06's was relaxed in r²SCAN with the hybrid's change in the forces and stress added, as found in a supercell of 64 atoms.", "Its harmonic force constants come from moving each atom by ±0.02 Å, in r²SCAN in a supercell of 216 atoms. HSE06's and PBEsol's are those, plus the method's own difference from r²SCAN in 64 atoms. Each supercell has one k-point, away from Γ, and a cutoff of 420 eV. The dipoles' long-range part has VASP's Born charges in PBEsol, and the electronic permittivity in r²SCAN from our DFT code. It's multiplied by 1.01 in HSE06 and 0.92 in PBEsol, as fitted to their distant force constants.", "Its third- and fourth-order constants were fitted to the forces in small, randomly shaken supercells, in r²SCAN and in PBEsol. HSE06 has no fit of its own. It takes r²SCAN's, with the third order multiplied by 0.98, the ratio of the two methods' cubic forces in one shaken supercell.", "The conductivity is the lattice's alone, with three-phonon, four-phonon and natural isotope scattering, and is a mean over directions unless one is named. Relaxation times were summed over a mesh of 29,791 wavevectors, except in the three lowest branches, which our own script summed over 6,000 distinct ones that crowd towards Γ. There the three- and four-phonon rates are interpolated, with the three-phonon ones near Γ calculated on meshes two and four times as fine. For longer waves than were calculated, both are taken to fall as the square of the frequency. What the full solution of the Boltzmann equation adds to the relaxation times' result was taken from a mesh of 9,261 wavevectors, and the tunnelling between branches was added."], "known_error": "This method missed our pass mark against measurements at 300 K. For 11 impurities that give few free carriers, r²SCAN's added thermal resistivity is typically off by a factor of 1.6, either way, where the mark was 1.5. The worst three are off by 2.5 to 3, and the conductivity itself typically by 22%. Of 21 pairs of their samples that differ clearly, 15 are in the right order. A twelfth impurity gave no result. No oxide is in that check. The change in the force constants is cut off beyond the nearest atoms, in every method alike. Against r²SCAN's own forces for a frozen sound wave, on ten dopants, that put the bonds' part of the scattering off by about 10% in the middle of the acoustic band, and by a typical factor of 1.5 (2.7 at worst) at the lowest frequencies tested, either way. Against published calculations of 12 defects, r²SCAN's added resistivity is within 40% for nine. For three shallow dopants it's about two to four times smaller than theirs, which we haven't explained."}, "results": {"r²SCAN": {"mean_conductivity_at_300_K_W_per_m_K": {"pure": 50.4, "1e17 per cm³": 50.3, "1e18 per cm³": 50.2, "1e19 per cm³": 49.0, "1e20 per cm³": 41.2, "1e21 per cm³": 21.9}, "defects_per_cm3_that_lower_it_by": {"a tenth": 4.5e+19, "half": 7e+20}, "with_1e20_defects_per_cm3": {"fall_at_300_K_percent": 18, "added_thermal_resistivity_at_300_K_m_K_per_kW": 4.4, "conductivity_at_300_K_with_part_of_the_scattering_W_per_m_K": {"the change of mass alone": 50.3, "the change of the bonds alone": 41.2}, "other_conductivities_W_per_m_K": {"at 200 K": {"pure": 81.8, "with_defects": 59.8}, "at 400 K": {"pure": 36.0, "with_defects": 31.1}, "at 600 K": {"pure": 22.3, "with_defects": 20.3}, "with boundaries that limit free paths to 20 nm, at 300 K": {"pure": 19.7, "with_defects": 17.8}, "with boundaries that limit free paths to 100 nm, at 300 K": {"pure": 32.9, "with_defects": 27.7}, "with boundaries that limit free paths to 1000 nm, at 300 K": {"pure": 44.2, "with_defects": 35.9}}, "below_which_half_of_the_heat_is_carried_by_relaxation_times_at_300_K": {"frequency_THz": {"pure": 6.9}, "free_path_nm": {"pure": 33}}, "mean_scattering_rates_of_phonons_at_300_K_per_ns": {"2 THz": {"by_the_defects": 0.62, "by_their_mass_alone": 0.00055, "by_their_bonds_alone": 0.62, "in_the_pure_crystal": 55}, "3 THz": {"by_the_defects": 3.7, "by_their_mass_alone": 0.0026, "by_their_bonds_alone": 3.7, "in_the_pure_crystal": 140}, "4 THz": {"by_the_defects": 15, "by_their_mass_alone": 0.0078, "by_their_bonds_alone": 15, "in_the_pure_crystal": 300}, "6 THz": {"by_the_defects": 78, "by_their_mass_alone": 0.033, "by_their_bonds_alone": 78, "in_the_pure_crystal": 330}, "8 THz": {"by_the_defects": 60, "by_their_mass_alone": 0.05, "by_their_bonds_alone": 60, "in_the_pure_crystal": 370}, "12 THz": {"by_the_defects": 75, "by_their_mass_alone": 3.4, "by_their_bonds_alone": 75, "in_the_pure_crystal": 540}}}, "lowest_resonance": {"frequency_THz": 11}, "the_guest's_neighbours": [{"to": "6 Mg", "distance_Å": 2.13, "stretching_constant_eV_per_Å2": 3.1}], "O's_neighbours_in_the_pure_crystal": [{"to": "6 Mg", "distance_Å": 2.1, "stretching_constant_eV_per_Å2": 1.4}], "principal_stiffnesses_against_moving_that_atom_alone_eV_per_Å2": {"N": [12.8, 14.7, 14.7], "O in the pure crystal": [12.7, 12.7, 12.7]}}, "HSE06": {"mean_conductivity_at_300_K_W_per_m_K": {"pure": 51.2, "1e17 per cm³": 51.2, "1e18 per cm³": 51.1, "1e19 per cm³": 50.0, "1e20 per cm³": 42.7, "1e21 per cm³": 23.4}, "defects_per_cm3_that_lower_it_by": {"a tenth": 5.1e+19, "half": 7.9e+20}, "with_1e20_defects_per_cm3": {"fall_at_300_K_percent": 17, "added_thermal_resistivity_at_300_K_m_K_per_kW": 3.9, "conductivity_at_300_K_with_part_of_the_scattering_W_per_m_K": {"the change of mass alone": 51.1, "the change of the bonds alone": 42.8}, "other_conductivities_W_per_m_K": {"at 200 K": {"pure": 83.3, "with_defects": 62.6}, "at 400 K": {"pure": 36.7, "with_defects": 32.2}, "at 600 K": {"pure": 22.6, "with_defects": 20.8}, "with boundaries that limit free paths to 20 nm, at 300 K": {"pure": 19.8, "with_defects": 18.0}, "with boundaries that limit free paths to 100 nm, at 300 K": {"pure": 33.2, "with_defects": 28.3}, "with boundaries that limit free paths to 1000 nm, at 300 K": {"pure": 44.8, "with_defects": 37.1}}, "below_which_half_of_the_heat_is_carried_by_relaxation_times_at_300_K": {"frequency_THz": {"pure": 6.8}, "free_path_nm": {"pure": 34}}, "mean_scattering_rates_of_phonons_at_300_K_per_ns": {"2 THz": {"by_the_defects": 0.56, "by_their_mass_alone": 0.00056, "by_their_bonds_alone": 0.56, "in_the_pure_crystal": 53}, "3 THz": {"by_the_defects": 3.2, "by_their_mass_alone": 0.0027, "by_their_bonds_alone": 3.2, "in_the_pure_crystal": 130}, "4 THz": {"by_the_defects": 12, "by_their_mass_alone": 0.008, "by_their_bonds_alone": 12, "in_the_pure_crystal": 290}, "6 THz": {"by_the_defects": 64, "by_their_mass_alone": 0.033, "by_their_bonds_alone": 64, "in_the_pure_crystal": 330}, "8 THz": {"by_the_defects": 60, "by_their_mass_alone": 0.05, "by_their_bonds_alone": 61, "in_the_pure_crystal": 370}, "12 THz": {"by_the_defects": 77, "by_their_mass_alone": 3.4, "by_their_bonds_alone": 76, "in_the_pure_crystal": 540}}}, "lowest_resonance": {"frequency_THz": 11}, "the_guest's_neighbours": [{"to": "6 Mg", "distance_Å": 2.13, "stretching_constant_eV_per_Å2": 2.8}], "O's_neighbours_in_the_pure_crystal": [{"to": "6 Mg", "distance_Å": 2.1, "stretching_constant_eV_per_Å2": 1.3}], "principal_stiffnesses_against_moving_that_atom_alone_eV_per_Å2": {"N": [12.4, 14.3, 14.3], "O in the pure crystal": [12.8, 12.8, 12.8]}}, "PBEsol": {"no_result": "Relaxed in PBEsol with one k-point, it left r²SCAN's structure, but with 4 symmetric ones it keeps that structure. Its force constants there, which have one k-point, give 2.0 times r²SCAN's added resistivity. So that k-point has probably softened them, and no values are given."}}, "agreement": "At 300 K, 1e20 of these defects per cm³ lower the mean conductivity by 18% in r²SCAN and 17% in HSE06. So the methods agree closely on the added resistivity, whose largest value is 1.14 times the smallest. Beside that of the O that it replaces, the guest's mean stiffness is 11% higher in r²SCAN and 7% higher in HSE06. In r²SCAN and HSE06 the change of the bonds alone scatters more than that of mass. The lowest resonance is at 11 THz in r²SCAN and 11 THz in HSE06.", "structure": {"host": {"cell_in_Å": {"r²SCAN": {"a": 4.193}, "HSE06": {"a": 4.197}, "PBEsol": {"a": 4.208}}, "sites_in_r²SCAN": [["Mg", "4a", 0.0, 0.0, 0.0], ["O", "4b", 0.5, 0.5, 0.5]], "starting_structure": "a measured one from the Crystallography Open Database"}, "the_guest's_place_in_r²SCAN_as_fractions_of_the_cell": [0.5, 0.5, 0.5], "nearby_atoms_in_r²SCAN_in_Å_from_the_guest_with_x_along_a_and_y_in_the_plane_of_a_and_b": [["N", 0.0, 0.0, 0.0], ["Mg", -0.03, -0.03, -2.13], ["Mg", 0.03, -2.13, -0.03], ["Mg", 2.13, -0.03, 0.03], ["Mg", 0.03, 0.03, 2.13], ["Mg", -2.13, 0.03, -0.03], ["Mg", -0.03, 2.13, 0.03], ["O", -0.01, 2.09, -2.09], ["O", 0.01, -2.09, 2.09], ["O", 2.09, -0.01, -2.09], ["O", -2.09, 0.01, 2.09], ["O", 2.09, 2.09, 0.01], ["O", -2.09, -2.09, -0.01], ["O", 2.12, -2.12, 0.0], ["O", -2.13, 0.0, -2.13], ["O", 2.13, 0.0, 2.13], ["O", 0.0, -2.13, -2.13], ["O", -2.12, 2.12, 0.0], ["O", 0.0, 2.13, 2.13]]}, "notes": {"on all the methods": ["These values are for this defect alone, spread at random, with no clusters or precipitates. The higher concentrations may be far more than the crystal can dissolve.", "Scattering by the defect's spin, or by its hopping between equivalent distortions, is left out.", "Spin–orbit coupling is left out.", "In r²SCAN, the added resistivity at 1e20 per cm³ changes by 0.77% without the finest mesh of wavevectors, by relaxation times, and by 24% if the second neighbours' own force constants come from the strain alone. So the change in the bonds reaches far, and some of it probably lies beyond the atoms that were moved.", "The pure crystal's own force constants and scattering rates were calculated once beforehand, in 138 core-hours, which the runs below leave out."]}, "run_times": ["r²SCAN relaxation in VASP, 2 runs (64 to 216 atoms): 687 to 1,429 s each on 32 vCPUs (AMD EPYC).", "r²SCAN relaxation in VASP (64 atoms): 109 s on 16 vCPUs (AMD EPYC).", "r²SCAN force constants in VASP (64 atoms): 1,602 s on 16 vCPUs (AMD EPYC).", "the change in the force constants, and the supercell's stability, 5 runs: 1 to 2 s each on 4 vCPUs (AMD EPYC, Intel Xeon).", "r²SCAN force constants in VASP, 2 runs (216 atoms): 1,879 to 2,112 s each on 32 vCPUs (Intel Xeon).", "the T-matrix, and the Boltzmann equation in phono3py, 3 runs: 282 to 385 s each on 16 vCPUs (AMD EPYC, Intel Xeon).", "the scattering's phase shifts, for any resonances, 3 runs: 66 to 81 s each on 16 vCPUs (AMD EPYC, Intel Xeon).", "HSE06 relaxation in VASP (64 atoms): 645 s on 16 vCPUs (Intel Xeon).", "HSE06 single point, with the orbitals' phases, in VASP (64 atoms): 1,800 s on 16 vCPUs (Intel Xeon).", "HSE06 force constants in VASP (64 atoms): 3,208 s on 16 vCPUs (AMD EPYC).", "PBEsol relaxation in VASP, 4 runs (64 atoms): 47 to 570 s each on 16 vCPUs (AMD EPYC, Intel Xeon).", "PBEsol force constants in VASP, 2 runs (64 atoms): 481 to 506 s each on 16 vCPUs (AMD EPYC).", "PBEsol relaxation in VASP, 2 runs (64 atoms): 166 to 320 s each on 32 vCPUs (AMD EPYC, Intel Xeon)."]}